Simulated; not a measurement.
{"layers_of": "Cu", "formula": "Cu", "series": "Only the coverage changes.", "face": "Cu(111)", "about": "Part of a network of reactions for the thermal atomic layer deposition of Cu on itself. The slab was cut from the crystal at rev-vdW-DF2's lattice (a = 3.608 Å), and is 6.2 Å thick, with its lowest 50% of atoms held. In rev-vdW-DF2's tests of this slab with Cl, CO and an adatom, a finer k-mesh than the energies' moved an energy of adsorption by up to 0.02 eV (1.4%), a wider cell (where the site was the same) by 0.03 eV (2.2%), and more held layers by 0.04 eV (3.0%), where the percentages are of those energies' mean size.", "method": "Plane-wave PAW DFT in our DFT code. rev-vdW-DF2 made the structures and vibrations, from starts that learned potentials proposed, and r²SCAN+rVV10, optB88-vdW and RPBE are single points on those structures. optB88-vdW is close kin to rev-vdW-DF2, so their agreement shows little. RPBE has no dispersion, so it binds large fragments too weakly, to the slab and to each other. A star marks what is adsorbed. Energies are electronic, with no zero-point energy unless they say so. PET-MAD ran with D3 dispersion. The slab is Cu64, with its lowest 32 atoms held, in a cell of 0.90 nm² by 22.5 Å, with a dipole correction. Its k-mesh is 2×2 shifted for structures and 4×4 shifted for energies, which are extrapolated from a Gaussian smearing of 0.2 eV. Each energy had a search for lower electronic states. rev-vdW-DF2's also tested for a magnet, and the other methods have spin only where it found one. Each layer is the lowest that was found with every copy whole and touching the slab, and with no atom of the slab over about 1.8 Å from its site. It has to repeat with the cell, so an order that doesn't fit is missed. Copies may not come within bonding distance, of about 1.25 single bonds, except by metal, Si or B atoms, or as bare P. Nothing here tests a layer against breaking up, or against a compound of the film.", "known_errors": ["Against 9 binding energies of H, O and small molecules on Ru, Rh and Ir, derived from measurements, the mean absolute error was 0.33 eV (29% of the mean size) in rev-vdW-DF2, 0.49 (43%) in r²SCAN+rVV10, 0.33 (29%) in optB88-vdW and 0.29 (25%) in RPBE. In rev-vdW-DF2, all of them were too strong. RPBE's error is mostly that of NH₃ and two alkanes, which it binds too weakly or not at all. In rev-vdW-DF2, 7 differences between them of over 0.2 eV (0.61 on average) were 25% off, and 100% had the right sign. So rev-vdW-DF2 missed our pass mark (0.2 eV and 25%, with differences under 50% off and 85% right in sign). Trends between faces are barely tested. No measured case had a halogen, a precursor or a large ligand, or was on Mo or a compound.", "Against the 7 densest layers seen in vacuum on Ru and Rh, the mean absolute error was 0.10 of a layer (17% of the mean size) in rev-vdW-DF2, 0.14 (23%) in r²SCAN+rVV10, 0.10 (17%) in optB88-vdW and 0.08 (14%) in RPBE. Ours end where one more molecule binds by under 30 kT, partly at assumed temperatures, and Cl's and Br's were 56% and 31% too dense in rev-vdW-DF2, though slow sticking may limit the measured ones. Against 2 measured falls of binding with coverage on Ru, the mean absolute error was 0.18 eV (41% of the mean size) in rev-vdW-DF2, 0.15 (34%) in r²SCAN+rVV10, 0.18 (40%) in optB88-vdW and 0.07 (16%) in RPBE. So rev-vdW-DF2 met our pass mark (20% in the layers, and 0.2 eV and 50% in the falls). No measured case was of a large ligand, or on Mo or a compound.", "For 42 random fragments and faces, a search twice as long from another seed differed by 0.010 eV a copy on average over 216 counts (4% of their mean change with coverage), and 0.24 at worst, where no atom of the slab had moved by over 0.8 Å. Where one had, it was 0.037 eV a copy on average over 69 counts (11% of their mean change with coverage), and 0.23 at worst.", "In 54 random cases with no spin in the narrower cells, VASP's r²SCAN+rVV10 gave the changes in a copy's mean energy with coverage within 0.011 eV of this program's on average (2.4% of their mean size), and 0.05 eV at worst."], "search": "At each count the learned potential PET-MAD began 64 to 80 relaxations, of ordered and random arrangements and of changes to the lowest. Another learned potential also ranked the lowest, with short anneals. DFT relaxed up to 4 of each count, and a lower one may exist.", "reaction": "Cu(solid) → Cu*", "how_to_read": "A further copy's energy is the mean for those added since the row before. Structures have z from the clean slab's highest atom. Only the last listed copy vibrates, with everything else still, and it needn't be a typical one.", "clean_face_in_rev-vdW-DF2": {"sides_Å": [[10.2, 0.0], [-5.1, 8.84]], "repeats_of_its_smallest_cell": 16, "work_function_eV": 5.02, "highest_atoms_Å": "Cu -0.03 1.49 -2.06; Cu -1.30 3.70 -2.06; Cu -2.58 5.91 -2.06; Cu -3.85 8.12 -2.06; Cu 2.52 1.49 -2.06; Cu 1.25 3.70 -2.06; Cu -0.03 5.91 -2.06; Cu -1.30 8.12 -2.06; Cu 5.08 1.49 -2.06; Cu 3.80 3.70 -2.06; Cu 2.52 5.91 -2.06; Cu 1.25 8.12 -2.06; Cu 7.63 1.49 -2.06; Cu 6.35 3.70 -2.06; Cu 5.07 5.91 -2.06; Cu 3.80 8.12 -2.06; Cu 1.24 0.75 0.00; Cu -0.03 2.96 0.00; Cu -1.31 5.17 0.00; Cu -2.58 7.38 0.00; Cu 3.80 0.75 0.00; Cu 2.52 2.96 0.00; Cu 1.24 5.17 0.00; Cu -0.03 7.38 0.00; Cu 6.35 0.75 0.00; Cu 5.07 2.96 0.00; Cu 3.80 5.17 0.00; Cu 2.52 7.38 0.00; Cu 8.90 0.75 0.00; Cu 7.62 2.96 0.00; Cu 6.35 5.17 0.00; Cu 5.07 7.38 0.00"}, "layers": [{"copies": 1, "per_nm²": 1.1, "each_further_copy_eV": {"rev-vdW-DF2": 0.81, "r²SCAN+rVV10": 0.96, "optB88-vdW": 0.76, "RPBE": 0.7, "range": "0.26 eV, 32% of their mean size (0.20 eV without RPBE)", "signs": "agree"}, "in_rev-vdW-DF2": {"copies_by_their_bonds": {"Cu to 3 Cu": 1}, "bonds_to_the_slab_Å": {"Cu–Cu": "2.38 to 2.39"}, "mean_bader_charge_e": 0.02, "work_function_eV": 4.69, "largest_move_of_a_slab_atom_Å": 0.03, "the_last_copy's_wavenumbers_cm-1": "84 86 178", "structure_Å": "Cu 7.63 0.01 1.85"}}, {"copies": 4, "per_nm²": 4.4, "each_further_copy_eV": {"rev-vdW-DF2": 0.41, "r²SCAN+rVV10": 0.47, "optB88-vdW": 0.39, "RPBE": 0.38, "range": "0.09 eV, 22% of their mean size (0.08 eV without RPBE)", "signs": "agree"}, "mean_of_all_copies_eV": {"rev-vdW-DF2": 0.51, "r²SCAN+rVV10": 0.59, "optB88-vdW": 0.49, "RPBE": 0.46}, "in_rev-vdW-DF2": {"copies_by_their_bonds": {"Cu to 3 Cu": 4}, "bonds_to_the_slab_Å": {"Cu–Cu": "2.42 to 2.46"}, "to_the_nearest_other_copy_Å": "2.47 to 2.48", "contacts_of_bonding_length_between_copies": {"Cu–Cu": 5}, "mean_bader_charge_e": 0.01, "work_function_eV": 4.57, "largest_move_of_a_slab_atom_Å": 0.07, "the_last_copy's_wavenumbers_cm-1": "138 140 152", "structure_Å": "Cu 2.51 8.90 1.92; Cu 0.02 8.90 1.92; Cu 8.86 2.20 1.90; Cu 6.38 2.20 1.92"}}, {"copies": 6, "per_nm²": 6.7, "each_further_copy_eV": {"rev-vdW-DF2": 0.23, "r²SCAN+rVV10": 0.25, "optB88-vdW": 0.22, "RPBE": 0.22, "range": "0.03 eV, 13% of their mean size (0.03 eV without RPBE)", "signs": "agree"}, "mean_of_all_copies_eV": {"rev-vdW-DF2": 0.42, "r²SCAN+rVV10": 0.48, "optB88-vdW": 0.4, "RPBE": 0.38}, "in_rev-vdW-DF2": {"copies_by_their_bonds": {"Cu to 3 Cu": 6}, "bonds_to_the_slab_Å": {"Cu–Cu": "2.42 to 2.50"}, "to_the_nearest_other_copy_Å": "2.47 to 2.48", "contacts_of_bonding_length_between_copies": {"Cu–Cu": 9}, "mean_bader_charge_e": 0.0, "work_function_eV": 4.5, "largest_move_of_a_slab_atom_Å": 0.08, "the_last_copy's_wavenumbers_cm-1": "134 143 168", "structure_Å": "Cu 2.50 4.52 1.92; Cu 2.51 8.83 1.95; Cu 3.76 6.67 1.96; Cu -0.12 -0.01 1.92; Cu 5.13 -0.02 1.91; Cu 1.26 6.66 1.95"}}, {"copies": 8, "per_nm²": 8.9, "each_further_copy_eV": {"rev-vdW-DF2": -0.04, "r²SCAN+rVV10": -0.05, "optB88-vdW": -0.04, "RPBE": -0.03, "range": "0.02 eV, of values near zero (0.01 eV without RPBE)", "signs": "too near zero to tell"}, "mean_of_all_copies_eV": {"rev-vdW-DF2": 0.3, "r²SCAN+rVV10": 0.35, "optB88-vdW": 0.29, "RPBE": 0.28}, "in_rev-vdW-DF2": {"copies_by_their_bonds": {"Cu to 3 Cu": 8}, "bonds_to_the_slab_Å": {"Cu–Cu": "2.47 to 2.51"}, "to_the_nearest_other_copy_Å": "2.49", "contacts_of_bonding_length_between_copies": {"Cu–Cu": 16}, "mean_bader_charge_e": -0.01, "work_function_eV": 4.66, "largest_move_of_a_slab_atom_Å": 0.08, "the_last_copy's_wavenumbers_cm-1": "134 146 148", "structure_Å": "Cu -2.53 8.82 1.98; Cu 5.06 0.02 1.96; Cu 7.61 4.44 1.96; Cu 5.12 4.41 1.98; Cu 3.85 2.20 1.98; Cu 6.34 2.23 1.96; Cu -1.32 6.65 1.96; Cu 6.40 6.62 1.98"}}, {"copies": 10, "per_nm²": 11.1, "each_further_copy_eV": {"rev-vdW-DF2": -0.01, "r²SCAN+rVV10": 0.02, "optB88-vdW": -0.03, "RPBE": 0.0, "range": "0.05 eV, of values near zero (0.05 eV without RPBE)", "signs": "too near zero to tell"}, "mean_of_all_copies_eV": {"rev-vdW-DF2": 0.24, "r²SCAN+rVV10": 0.28, "optB88-vdW": 0.23, "RPBE": 0.22}, "in_rev-vdW-DF2": {"copies_by_their_bonds": {"Cu to 3 Cu": 10}, "bonds_to_the_slab_Å": {"Cu–Cu": "2.44 to 2.53"}, "to_the_nearest_other_copy_Å": "2.47 to 2.50", "contacts_of_bonding_length_between_copies": {"Cu–Cu": 21}, "mean_bader_charge_e": -0.02, "work_function_eV": 4.68, "largest_move_of_a_slab_atom_Å": 0.07, "the_last_copy's_wavenumbers_cm-1": "131 147 148", "structure_Å": "Cu 1.23 2.24 2.03; Cu 3.78 2.24 2.02; Cu -2.64 8.90 1.98; Cu -1.33 2.30 1.99; Cu 2.51 4.39 1.99; Cu -0.03 4.40 1.99; Cu 7.60 4.44 2.02; Cu 6.41 6.62 1.98; Cu 5.06 4.45 2.02; Cu 6.32 2.29 1.99"}}, {"copies": 12, "per_nm²": 13.3, "each_further_copy_eV": {"rev-vdW-DF2": -0.27, "r²SCAN+rVV10": -0.31, "optB88-vdW": -0.26, "RPBE": -0.25, "range": "0.06 eV, 22% of their mean size (0.05 eV without RPBE)", "signs": "agree"}, "mean_of_all_copies_eV": {"rev-vdW-DF2": 0.16, "r²SCAN+rVV10": 0.18, "optB88-vdW": 0.15, "RPBE": 0.14}, "in_rev-vdW-DF2": {"copies_by_their_bonds": {"Cu to 3 Cu": 12}, "bonds_to_the_slab_Å": {"Cu–Cu": "2.47 to 2.56"}, "to_the_nearest_other_copy_Å": "2.49 to 2.52", "contacts_of_bonding_length_between_copies": {"Cu–Cu": 29}, "mean_bader_charge_e": -0.02, "work_function_eV": 4.79, "largest_move_of_a_slab_atom_Å": 0.08, "the_last_copy's_wavenumbers_cm-1": "135 145 145", "structure_Å": "Cu 6.39 2.25 2.02; Cu -0.04 4.43 2.03; Cu 7.60 4.43 2.05; Cu 2.52 8.86 2.03; Cu 5.05 8.85 2.03; Cu 2.51 4.43 2.02; Cu 5.06 4.44 2.04; Cu 6.27 6.61 2.01; Cu 3.78 6.64 2.07; Cu 1.29 6.62 2.01; Cu -1.32 2.23 2.07; Cu 1.18 2.25 2.01"}}, {"copies": 14, "per_nm²": 15.5, "each_further_copy_eV": {"rev-vdW-DF2": -0.31, "r²SCAN+rVV10": -0.35, "optB88-vdW": -0.29, "RPBE": -0.28, "range": "0.07 eV, 23% of their mean size (0.06 eV without RPBE)", "signs": "agree"}, "mean_of_all_copies_eV": {"rev-vdW-DF2": 0.09, "r²SCAN+rVV10": 0.11, "optB88-vdW": 0.08, "RPBE": 0.08}, "in_rev-vdW-DF2": {"copies_by_their_bonds": {"Cu to 3 Cu": 14}, "bonds_to_the_slab_Å": {"Cu–Cu": "2.46 to 2.56"}, "to_the_nearest_other_copy_Å": "2.48 to 2.54", "contacts_of_bonding_length_between_copies": {"Cu–Cu": 37}, "mean_bader_charge_e": -0.02, "work_function_eV": 4.88, "largest_move_of_a_slab_atom_Å": 0.08, "the_last_copy's_wavenumbers_cm-1": "135 145 148", "structure_Å": "Cu -2.61 4.44 2.08; Cu -3.86 6.66 2.08; Cu 3.79 2.22 2.05; Cu 6.33 2.23 2.07; Cu 3.85 6.69 2.02; Cu 1.22 2.21 2.05; Cu 7.62 0.04 2.05; Cu 5.08 4.44 2.04; Cu 5.06 0.03 2.05; Cu -5.14 8.87 2.09; Cu 2.52 0.03 2.08; Cu -1.34 6.65 2.04; Cu 8.88 2.22 2.09; Cu -0.12 4.39 2.03"}}, {"copies": 16, "per_nm²": 17.7, "each_further_copy_eV": {"rev-vdW-DF2": -0.68, "r²SCAN+rVV10": -0.77, "optB88-vdW": -0.64, "RPBE": -0.64, "range": "0.13 eV, 19% of their mean size (0.13 eV without RPBE)", "signs": "agree"}, "mean_of_all_copies_eV": {"rev-vdW-DF2": -0.01, "r²SCAN+rVV10": 0.0, "optB88-vdW": -0.01, "RPBE": -0.01}, "in_rev-vdW-DF2": {"copies_by_their_bonds": {"Cu to 3 Cu": 16}, "bonds_to_the_slab_Å": {"Cu–Cu": "2.54"}, "to_the_nearest_other_copy_Å": "2.55", "contacts_of_bonding_length_between_copies": {"Cu–Cu": 48}, "mean_bader_charge_e": -0.02, "work_function_eV": 5.03, "largest_move_of_a_slab_atom_Å": 0.02, "the_last_copy's_wavenumbers_cm-1": "133 156 156", "structure_Å": "Cu 3.80 2.23 2.09; Cu -1.30 6.64 2.09; Cu 1.25 2.23 2.09; Cu 5.08 8.85 2.09; Cu 6.35 6.64 2.09; Cu 3.80 6.64 2.09; Cu 2.53 4.43 2.09; Cu 1.25 6.64 2.09; Cu 6.36 2.23 2.09; Cu 8.91 2.23 2.09; Cu 2.53 8.85 2.09; Cu -0.02 4.43 2.09; Cu 7.63 4.43 2.09; Cu 5.08 4.43 2.09; Cu -2.57 8.85 2.09; Cu 5.08 0.02 2.09"}}, {"copies": 18, "per_nm²": 20.0, "each_further_copy_eV": {"rev-vdW-DF2": 1.89, "r²SCAN+rVV10": 1.87, "optB88-vdW": 1.83, "RPBE": 2.12, "range": "0.29 eV, 15% of their mean size (0.06 eV without RPBE)", "signs": "agree"}, "mean_of_all_copies_eV": {"rev-vdW-DF2": 0.2, "r²SCAN+rVV10": 0.2, "optB88-vdW": 0.2, "RPBE": 0.23}, "in_rev-vdW-DF2": {"copies_by_their_bonds": {"Cu to 3 Cu": 12, "Cu to 1 Cu": 6}, "bonds_to_the_slab_Å": {"Cu–Cu": "2.41 to 2.70"}, "to_the_nearest_other_copy_Å": "2.32 to 2.39", "contacts_of_bonding_length_between_copies": {"Cu–Cu": 51}, "mean_bader_charge_e": -0.02, "work_function_eV": 5.11, "largest_move_of_a_slab_atom_Å": 0.74, "the_last_copy_is_bonded": "Cu to 3 Cu", "the_last_copy's_wavenumbers_cm-1": "124 207 243", "structure_Å": "Cu 5.76 6.01 2.13; Cu 1.70 5.55 2.68; Cu -4.71 8.31 2.10; Cu 1.46 7.89 2.07; Cu 8.44 0.37 2.72; Cu 3.90 4.58 2.70; Cu 0.06 1.79 2.06; Cu 6.04 3.63 2.06; Cu -0.46 6.45 2.10; Cu 6.24 1.34 2.73; Cu 1.96 3.16 2.71; Cu -2.32 5.07 2.11; Cu 4.39 -0.08 2.12; Cu 4.10 2.29 2.04; Cu 8.18 2.76 2.71; Cu 2.26 0.84 2.12; Cu -0.12 4.13 2.04; Cu 3.58 6.88 2.04"}}, {"copies": 19, "per_nm²": 21.1, "each_further_copy_eV": {"rev-vdW-DF2": -0.22, "r²SCAN+rVV10": -0.25, "optB88-vdW": -0.2, "RPBE": -0.21, "range": "0.05 eV, 23% of their mean size (0.05 eV without RPBE)", "signs": "agree"}, "mean_of_all_copies_eV": {"rev-vdW-DF2": 0.18, "r²SCAN+rVV10": 0.18, "optB88-vdW": 0.18, "RPBE": 0.2}, "in_rev-vdW-DF2": {"copies_by_their_bonds": {"Cu to 3 Cu": 10, "Cu to 1 Cu": 6, "Cu to 2 Cu": 3}, "bonds_to_the_slab_Å": {"Cu–Cu": "2.40 to 2.79"}, "to_the_nearest_other_copy_Å": "2.33 to 2.41", "contacts_of_bonding_length_between_copies": {"Cu–Cu": 57}, "mean_bader_charge_e": -0.02, "work_function_eV": 5.05, "largest_move_of_a_slab_atom_Å": 0.28, "the_last_copy_is_bonded": "Cu to 3 Cu", "the_last_copy's_wavenumbers_cm-1": "106 207 264", "structure_Å": "Cu 5.88 6.31 2.14; Cu 1.90 5.78 2.10; Cu -4.61 8.63 2.12; Cu 1.60 8.17 2.10; Cu 8.55 0.69 2.89; Cu 4.02 4.92 2.89; Cu 0.15 2.09 2.11; Cu 6.13 4.00 2.10; Cu -0.24 6.72 2.76; Cu 6.47 1.69 2.18; Cu 2.03 3.49 2.75; Cu -2.16 5.46 2.10; Cu 4.53 0.20 2.21; Cu 4.21 2.61 2.19; Cu 8.30 3.13 2.75; Cu 2.37 1.17 2.10; Cu -0.04 4.44 1.91; Cu -2.47 7.72 2.89; Cu 3.73 7.23 2.14"}}], "denser_layers": "With 20 copies PET-MAD's relaxations left no such layer: a copy rose out of contact with the slab (64 starts). DFT didn't try that count. So the last row is where the search ended, and a real layer may saturate before or after it.", "unevenness": "In rev-vdW-DF2 these counts lie above patches of a thinner and a denser layer: 4 (2.07 eV a cell), 6 (2.55 eV a cell), 8 (2.48 eV a cell), 10 (2.48 eV a cell), 12 (1.95 eV a cell), 14 (1.35 eV a cell), 18 (1.41 eV a cell). Either the copies gather into islands, or the cell or the search missed a lower arrangement.", "whether_the_methods_agree_on_further_copies": {"margin_eV": 0.05, "on_each_member's_sign": {"agree": 8, "disagree": 0, "too_close_to_tell": 2}, "on_each_pair's_order": {"agree": 42, "disagree": 0, "too_close_to_tell": 3}}, "run_times": ["a search for a fragment's layers with the learned potential PET-MAD (84 atoms): 1,493 s on 16 vCPUs (AMD EPYC).", "anneals by molecular dynamics, and relaxations with a learned potential, and not DFT, 10 runs (65 to 83 atoms): 78 to 157 s each on one shared H100.", "relaxations with a learned potential, and not DFT, 10 runs (65 to 83 atoms): 1 s each on one shared H100.", "rev-vdW-DF2 relaxation of a slab in our DFT code, 38 runs (64 to 83 atoms): 33 to 298 s each on 16 vCPUs (AMD EPYC, Intel Xeon).", "rev-vdW-DF2 single point on a slab in our DFT code, with a search for lower electronic states, 12 runs (64 to 83 atoms): 61 to 658 s each on 16 vCPUs (AMD EPYC, Intel Xeon).", "r²SCAN+rVV10 single point on a slab in our DFT code, with a search for lower electronic states, 11 runs (64 to 83 atoms): 156 to 1,049 s each on 16 vCPUs (AMD EPYC, Intel Xeon).", "optB88-vdW single point on a slab in our DFT code, with a search for lower electronic states, 11 runs (64 to 83 atoms): 41 to 258 s each on 16 vCPUs (AMD EPYC, Intel Xeon).", "RPBE single point on a slab in our DFT code, with a search for lower electronic states, 11 runs (64 to 83 atoms): 37 to 141 s each on 16 vCPUs (AMD EPYC, Intel Xeon).", "rev-vdW-DF2 force constants of an adsorbate by finite differences in our DFT code, 10 runs (65 to 83 atoms): 69 to 203 s each on 16 vCPUs (AMD EPYC, Intel Xeon)."]}